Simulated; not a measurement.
{"material": "amorphous SiO₂/largely crystalline HfO₂ with an oxide layer of 50% B and 50% Zr", "family": "dipole layers between amorphous silica and largely crystalline hafnia", "design": {"dopant": "B", "codopant": "Zr", "share": 50}, "added_cations_1e14_per_cm2": {"B": 3.63, "Zr": 3.63}, "method": "Learned potentials made this structure. NEP89 quenched the two films, and PET-MAD relaxed them, and then, with every mass set to 25 u, melted the middle of the stack at 5000 K, held it at 3200 K for 4.5 ps, cooled it to 1400 K in 9 ps and then to 100 K, and relaxed it. r²SCAN at 500 eV (PAW, Γ point, dipole correction) then relaxed it for up to 12 steps, towards 0.12 eV/Å. Atoms tagged 0 stayed where the potentials put them, and those tagged 2 moved as one body. The undoped stacks' and crystalline oxides' values were calculated beforehand in the DFT code, with the same PAW files. A threshold shift is the vacuum step of a blank, which is the same stack with a layer of HfO₂, less this stack's.", "check_against_measurements": "This method missed its check: for six elements, differences between mean shifts were 0.32 V off, where 0.25 was allowed and predicting no change gives 0.44. That supports a large change's direction, and not its size. The other quantities are unchecked. No measured shift was compared for B. No measured shift was compared for Zr.", "limits": "There is no silicon channel, gate metal or fixed charge, and the layer was put at the interface by hand. The potentials have no explicit long-range electrostatics. PET-MAD's energies favour large dipoles more than r²SCAN's do, so it probably exaggerates differences between layers. The slab's free faces can set its gap. The melt's height is fixed by an assumed volume for each oxide, which the added thickness mostly repeats.", "note": "This is one small glass. Its step scatters from glass to glass by 0.6 to 1.2 V, depending on the layer, so only the mean of many is a prediction. A state's shares are as the DFT code divides it among the atoms, and another division would give other shares.", "zero_of_the_shifts": "The blank only adds HfO₂ to HfO₂, which should shift nothing, yet its vacuum step lies 0.26 ± 0.05 V from that of the stack with no layer, for an unknown cause. So the zero of these shifts is unsure by about that much, and those from the blank were mostly more negative than the measured ones. This layer's mean shift is negative from the blank and positive from the stack with no layer, so the calculation doesn't show which way it moves a threshold.", "threshold_shift_of_all_cells_V": {"mean": -0.126, "standard_error": 0.064, "cells": 127, "mean_from_the_stack_with_no_layer": 0.138}, "r2SCAN": {"vacuum_step_hafnia_less_silica_eV": -0.833, "slab_gap_eV": 3.737, "highest_filled_state_shares": {"O": 0.95, "Si": 0.0, "Hf": 0.05, "Zr": 0.0, "B": 0.0}, "lowest_empty_state_shares": {"O": 0.37, "Si": 0.0, "Hf": 0.26, "Zr": 0.37, "B": 0.0}, "threshold_shift_V": -0.794, "largest_force_left_eV_per_angstrom": 0.076, "dopants": {"B": {"effective_coordination_number": 2.97, "oxygen_bond_angstrom": 1.368, "share_of_its_oxygens_on_Si": 0.1, "share_of_its_oxygens_on_Hf": 0.5}, "Zr": {"effective_coordination_number": 5.7, "oxygen_bond_angstrom": 2.108, "share_of_its_oxygens_on_Si": 0.29, "share_of_its_oxygens_on_Hf": 0.76}}, "Si_O_Si_bridges": 44, "oxygens_on_one_Si": 8, "O_O_bonds": 0}, "structure_from_the_learned_potentials": {"cell_angstrom": [10.5, 10.5, 29.0], "elements": "O O O Si O Si Si Si O O O O O O Si O Si Si O O O O O O Si O Si O O Si Si Si O Si O O O Si Si O O O O O O O O Si O O O Si O Si O O O O O O Si O Si O Si O Si O Si O Si O O O O O O O Hf O O O O O O Hf Hf Hf O Hf O Hf O O Hf O O O O O O O O O O Hf O O Hf O O O O Hf O Hf Hf O O O O Hf O Hf O O Hf O O O Hf Hf O O Hf Hf Hf Hf O Hf Hf O O Hf Zr O Zr O B Zr O O O O O O O B B O O O Zr O O B", "tags": "1010001111111110011110001100010101011111001110111010111000000010011100001121121121221222111112221212112112221122111122222121122111112122222122211111111111111111111111", "positions_angstrom": [[5.333, 7.799, 11.441], [4.009, 0.845, 5.832], [3.8, 7.41, 16.606], [4.506, 9.771, 5.947], [3.148, 3.468, 6.3], [2.521, 4.906, 6.896], [3.25, 4.817, 9.836], [9.111, 2.988, 9.347], [5.367, 10.4, 12.44], [9.844, 5.811, 11.038], [0.162, 4.152, 14.611], [9.843, 9.004, 13.086], [1.91, 5.379, 10.519], [8.174, 4.95, 12.86], [4.866, 1.443, 12.344], [4.399, 2.02, 8.192], [7.486, 9.611, 6.139], [4.008, 1.897, 9.756], [3.226, 2.245, 18.467], [3.219, 0.479, 10.072], [7.453, 9.058, 12.118], [7.993, 0.663, 5.998], [10.472, 0.589, 6.382], [8.596, 8.468, 5.724], [6.004, 9.283, 11.466], [7.189, 6.055, 10.624], [9.773, 7.464, 6.28], [3.448, 8.718, 5.236], [9.188, 4.302, 8.41], [2.534, 0.164, 11.526], [3.411, 1.947, 6.895], [8.356, 5.112, 11.259], [0.634, 7.739, 5.391], [10.351, 1.507, 11.461], [2.069, 1.305, 7.553], [2.631, 9.194, 12.166], [1.329, 6.924, 12.531], [8.967, 9.492, 11.816], [0.843, 6.461, 11.037], [8.998, 0.635, 11.648], [2.666, 6.396, 6.188], [0.243, 10.16, 8.778], [9.238, 8.816, 10.349], [3.123, 3.222, 10.072], [0.969, 0.376, 11.374], [9.349, 5.873, 6.208], [5.959, 9.794, 9.913], [2.259, 8.05, 13.25], [0.99, 7.734, 10.026], [8.902, 1.745, 8.276], [5.224, 1.968, 10.835], [9.834, 4.478, 6.921], [4.6, 5.475, 10.458], [0.668, 2.653, 14.224], [10.405, 2.458, 10.164], [1.863, 9.152, 7.076], [10.144, 7.732, 7.857], [6.03, 9.548, 5.366], [9.42, 3.087, 6.116], [0.948, 4.583, 7.07], [9.185, 1.55, 6.676], [3.348, 5.159, 8.254], [5.708, 6.649, 10.338], [7.209, 9.273, 7.702], [2.166, 7.961, 5.962], [5.314, 2.482, 13.471], [10.386, 8.619, 9.222], [8.196, 3.623, 10.553], [1.078, 0.036, 7.438], [4.611, 9.432, 7.545], [5.838, 8.989, 8.5], [5.655, 7.423, 8.888], [0.165, 8.966, 17.001], [5.685, 4.258, 20.05], [1.646, 4.353, 23.711], [10.195, 6.392, 15.385], [5.678, 7.647, 20.148], [4.085, 0.844, 23.761], [9.846, 8.404, 15.009], [6.07, 0.783, 19.932], [1.681, 2.606, 21.755], [0.36, 1.085, 17.772], [1.645, 0.853, 23.708], [6.898, 7.847, 23.712], [0.37, 3.538, 17.371], [5.523, 4.347, 22.238], [0.274, 4.349, 22.236], [8.191, 6.096, 23.336], [1.17, 6.466, 17.606], [4.246, 3.996, 18.234], [3.71, 7.599, 13.759], [1.505, 6.347, 19.589], [5.779, 2.602, 18.09], [4.088, 4.346, 23.762], [5.522, 0.845, 22.239], [9.335, 0.848, 23.764], [5.43, 9.327, 18.21], [1.683, 9.597, 21.754], [6.759, 0.579, 16.532], [9.338, 4.348, 23.762], [8.121, 7.619, 19.421], [0.323, 7.945, 20.046], [9.654, 2.6, 21.946], [5.829, 6.813, 14.458], [0.234, 1.505, 15.295], [8.189, 9.595, 23.337], [9.659, 9.601, 21.948], [4.406, 2.595, 21.948], [10.403, 9.738, 18.973], [2.631, 8.222, 18.843], [6.933, 6.098, 21.753], [9.657, 6.098, 21.942], [6.377, 8.994, 15.351], [4.424, 7.458, 18.485], [2.915, 10.424, 17.048], [6.99, 2.669, 19.655], [8.188, 2.598, 23.339], [4.407, 9.594, 21.946], [6.934, 9.592, 21.755], [6.897, 4.35, 23.709], [1.647, 7.846, 23.705], [4.923, 0.794, 17.658], [1.684, 6.094, 21.75], [1.067, 5.036, 16.31], [3.422, 5.663, 19.111], [4.408, 6.095, 21.946], [0.272, 0.851, 22.238], [0.099, 0.952, 20.144], [5.975, 5.933, 18.046], [0.596, 4.505, 19.987], [8.95, 1.5, 16.463], [10.287, 2.772, 19.211], [9.339, 7.846, 23.758], [2.252, 2.707, 14.617], [0.274, 7.847, 22.234], [5.526, 7.845, 22.239], [2.938, 6.095, 23.334], [2.937, 2.597, 23.337], [4.087, 7.845, 23.762], [7.275, 5.934, 19.741], [2.939, 9.594, 23.336], [6.931, 2.596, 21.756], [6.894, 0.846, 23.709], [6.94, 9.308, 19.622], [8.681, 5.008, 14.755], [1.5, 8.491, 14.672], [2.066, 1.85, 16.752], [5.318, 4.454, 16.393], [6.32, 5.275, 16.84], [4.235, 3.448, 14.832], [8.055, 7.426, 14.68], [3.232, 1.269, 12.493], [4.187, 1.809, 16.082], [4.055, 5.291, 14.098], [2.84, 4.1, 16.65], [8.528, 2.196, 18.357], [8.546, 10.069, 18.727], [6.743, 7.771, 14.79], [7.187, 10.0, 15.797], [0.179, 2.435, 12.732], [7.545, 5.395, 16.377], [8.563, 10.056, 15.555], [2.2, 8.552, 16.769], [8.429, 3.024, 15.42], [8.383, 4.252, 19.733], [4.509, 6.572, 14.128]]}, "structure_after_r2SCAN": {"cell_angstrom": [10.5, 10.5, 29.0], "elements": "O O O Si O Si Si Si O O O O O O Si O Si Si O O O O O O Si O Si O O Si Si Si O Si O O O Si Si O O O O O O O O Si O O O Si O Si O O O O O O Si O Si O Si O Si O Si O Si O O O O O O O Hf O O O O O O Hf Hf Hf O Hf O Hf O O Hf O O O O O O O O O O Hf O O Hf O O O O Hf O Hf Hf O O O O Hf O Hf O O Hf O O O Hf Hf O O Hf Hf Hf Hf O Hf Hf O O Hf Zr O Zr O B Zr O O O O O O O B B O O O Zr O O B", "tags": "1010001111111110011110001100010101011111001110111010111000000010011100001121121121221222111112221212112112221122111122222121122111112122222122211111111111111111111111", "positions_angstrom": [[5.347, 7.788, 11.441], [4.009, 0.845, 5.832], [3.723, 7.502, 16.48], [4.506, 9.771, 5.947], [3.148, 3.468, 6.3], [2.521, 4.906, 6.896], [3.24, 4.827, 9.835], [9.114, 2.988, 9.334], [5.335, 10.394, 12.429], [9.827, 5.798, 11.035], [0.099, 4.223, 14.526], [9.841, 9.038, 12.996], [1.884, 5.381, 10.486], [8.093, 4.966, 12.821], [4.864, 1.443, 12.328], [4.399, 2.02, 8.192], [7.486, 9.611, 6.139], [4.0, 1.908, 9.75], [3.148, 2.384, 18.338], [3.193, 0.501, 10.049], [7.437, 9.099, 12.101], [7.993, 0.663, 5.998], [10.472, 0.589, 6.382], [8.596, 8.468, 5.724], [5.985, 9.285, 11.457], [7.187, 6.04, 10.563], [9.773, 7.464, 6.28], [3.448, 8.718, 5.236], [9.188, 4.302, 8.41], [2.519, 0.188, 11.503], [3.411, 1.947, 6.895], [8.337, 5.104, 11.234], [0.634, 7.739, 5.391], [10.33, 1.538, 11.407], [2.069, 1.305, 7.553], [2.609, 9.202, 12.092], [1.325, 6.919, 12.509], [8.94, 9.526, 11.752], [0.82, 6.456, 11.024], [8.975, 0.663, 11.555], [2.666, 6.396, 6.188], [0.243, 10.16, 8.778], [9.181, 8.822, 10.295], [3.124, 3.234, 10.079], [0.956, 0.418, 11.39], [9.349, 5.873, 6.208], [5.937, 9.799, 9.908], [2.238, 8.08, 13.193], [0.954, 7.744, 10.035], [8.902, 1.745, 8.276], [5.223, 1.956, 10.817], [9.834, 4.478, 6.921], [4.585, 5.484, 10.458], [0.594, 2.722, 14.137], [10.439, 2.474, 10.103], [1.863, 9.152, 7.076], [10.144, 7.732, 7.857], [6.03, 9.548, 5.366], [9.42, 3.087, 6.116], [0.948, 4.583, 7.07], [9.185, 1.55, 6.676], [3.348, 5.159, 8.254], [5.706, 6.644, 10.33], [7.209, 9.273, 7.702], [2.166, 7.961, 5.962], [5.321, 2.498, 13.432], [10.366, 8.623, 9.214], [8.205, 3.604, 10.547], [1.078, 0.036, 7.438], [4.611, 9.432, 7.545], [5.838, 8.989, 8.5], [5.655, 7.423, 8.888], [0.088, 9.043, 16.882], [5.636, 4.38, 19.892], [1.581, 4.47, 23.551], [10.167, 6.462, 15.271], [5.623, 7.757, 19.994], [4.02, 0.961, 23.6], [9.796, 8.458, 14.928], [5.995, 0.892, 19.771], [1.616, 2.723, 21.594], [0.262, 1.156, 17.627], [1.58, 0.97, 23.547], [6.833, 7.964, 23.551], [0.434, 3.614, 17.265], [5.458, 4.464, 22.077], [0.21, 4.466, 22.075], [8.126, 6.213, 23.175], [1.121, 6.55, 17.462], [4.202, 4.109, 18.095], [3.696, 7.65, 13.697], [1.441, 6.449, 19.445], [5.71, 2.699, 17.952], [4.023, 4.463, 23.601], [5.458, 0.962, 22.078], [9.271, 0.966, 23.603], [5.357, 9.42, 18.066], [1.618, 9.714, 21.593], [6.681, 0.645, 16.394], [9.274, 4.465, 23.601], [8.053, 7.741, 19.267], [0.257, 8.05, 19.89], [9.589, 2.718, 21.785], [5.802, 6.831, 14.412], [0.166, 1.56, 15.184], [8.124, 9.713, 23.176], [9.594, 9.718, 21.787], [4.341, 2.713, 21.788], [10.316, 9.848, 18.84], [2.581, 8.311, 18.725], [6.868, 6.215, 21.592], [9.592, 6.215, 21.782], [6.306, 9.038, 15.25], [4.366, 7.544, 18.349], [2.835, 10.519, 16.987], [6.931, 2.785, 19.5], [8.123, 2.715, 23.178], [4.343, 9.712, 21.785], [6.869, 9.709, 21.594], [6.832, 4.467, 23.548], [1.582, 7.964, 23.545], [4.851, 0.887, 17.543], [1.619, 6.212, 21.589], [1.072, 5.124, 16.166], [3.355, 5.76, 18.978], [4.343, 6.212, 21.785], [0.207, 0.968, 22.078], [0.018, 1.06, 19.994], [5.88, 6.034, 17.894], [0.516, 4.627, 19.846], [8.881, 1.536, 16.361], [10.231, 2.89, 19.073], [9.274, 7.963, 23.598], [2.179, 2.792, 14.526], [0.21, 7.964, 22.073], [5.461, 7.962, 22.078], [2.874, 6.212, 23.173], [2.873, 2.714, 23.176], [4.023, 7.962, 23.602], [7.22, 6.052, 19.58], [2.874, 9.711, 23.175], [6.866, 2.713, 21.595], [6.83, 0.963, 23.548], [6.867, 9.424, 19.466], [8.636, 5.072, 14.702], [1.471, 8.544, 14.591], [2.002, 1.935, 16.647], [5.329, 4.515, 16.236], [6.294, 5.353, 16.723], [4.192, 3.517, 14.722], [8.012, 7.479, 14.606], [3.229, 1.281, 12.476], [4.11, 1.874, 15.964], [4.042, 5.334, 13.94], [2.856, 4.24, 16.485], [8.478, 2.314, 18.223], [8.461, 10.195, 18.548], [6.701, 7.816, 14.718], [7.114, 10.059, 15.67], [0.094, 2.515, 12.651], [7.56, 5.47, 16.368], [8.484, 10.104, 15.42], [2.131, 8.644, 16.681], [8.392, 3.089, 15.354], [8.322, 4.37, 19.587], [4.491, 6.614, 14.037]]}, "run_times": ["melt and quench of 2 cells with the learned potential PET-MAD, 64 runs (166 atoms): 2,030 to 6,661 s each on 4 vCPUs (AMD EPYC, Intel Xeon).", "r²SCAN relaxation, 127 runs (166 atoms): 93 to 760 s each on 16 vCPUs (AMD EPYC, Intel Xeon).", "HSE06 single point, 4 runs (166 atoms): 392 to 608 s each on 16 vCPUs (AMD EPYC)."]}